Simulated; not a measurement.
{"formula": "CaMgSnCl6", "space_group": "P-31c", "property": "refractive index and optical absorption", "method": {"name": "r²SCAN+rVV10 by independent particles, moved to HSE06's gap, without excitons, local fields, phonons or spin–orbit coupling", "program": "dft", "known_error": "In our tests on 54 crystals with direct gaps over 1.2 eV, it missed the refractive index measured below the gap by 3% on average, while Abbe numbers were about a quarter too high, and absorption near the edge was often only half the measured."}, "notes": ["The onsets rest on HSE06's gap, which is too narrow in such halides, and leave out excitons, which lower a real edge and so take back part of that error. In our tests on five, that gap lay from 1.5 eV under the measured edge of absorption to 0.3 above it.", "The remaining notes are on the crystal's structure and ground state.", "The gap of a halide in r²SCAN+rVV10 is typically 25 to 35% too narrow, by our tests.", "With spin–orbit coupling a gap in r²SCAN+rVV10 is usually too narrow, so it needn't be nearer the real one than the gap without."], "caution": "Some of these results are doubtful; see the notes after them.", "values": {"refractive_index_at_long_wavelengths": 1.88, "electronic_permittivity": 3.53, "refractive_index_at_589_nm": 1.93, "refractive_index_at_589_nm_by_polarisation": {"across c": 1.94, "along c": 1.92}, "birefringence_at_long_wavelengths": 0.021, "birefringence_at_589_nm": 0.021, "abbe_number": 22, "onset_of_direct_absorption_at_1_per_μm_eV": 4.51, "onset_above_band_gap_eV": 0.07, "onset_of_direct_absorption_at_10_per_μm_eV": 4.69, "direct_absorption_at_589_nm_per_μm": 0, "efficiency_of_an_ideal_solar_cell_0.5_μm_thick_by_direct_absorption_percent": 0.0}, "structure": {"cell": {"a": 6.72, "c": 12.015}, "sites": [["Ca", "2c", "1/3", "2/3", 0.25], ["Mg", "2d", "2/3", "1/3", 0.25], ["Sn", "2b", 0, 0, 0], ["Cl", "12i", 0.0239, 0.3659, 0.6299]], "relaxed_in": "r²SCAN+rVV10", "starting_structure": "a calculated one from the Alexandria database"}, "ground_state": {"method": "r²SCAN+rVV10", "program": "dft", "energy_above_hull_meV_per_atom": 39, "magnetic_order": "none"}, "notes_on_the_results": {"notes": ["Every transition is moved up by 0.58 eV, which makes the least direct gap 4.45 eV, as in HSE06. That is also its band gap, to within 0.02 eV.", "The transition across r²SCAN+rVV10's least direct gap, at Γ, is allowed: its Kane energy 2|p|²/m is 1.55 eV, as a mean over polarisations (0.00 across c and 4.7 along c).", "Some polarisation reaches 1 per μm at 4.46 eV, and at 4.63 eV all of them do, a spread of 0.17 eV. By axis, it is first reached at 4.63 eV across c and 4.46 eV along c.", "Up to 11 eV, the mean ε₂, smoothed by 0.1 eV, has peaks of 5.8 at 5.0 eV, 5.9 at 6.9 eV and 2.7 at 8.4 eV.", "Spin–orbit coupling, which is left out, narrows the least direct gap by 0.19 eV, and may move the onsets by as much."]}, "run_times": {"this_property": ["HSE06 single point with band energies (18 atoms, 12 k-points, bands at 5 k-points): 28 s on 16 vCPUs (Intel Xeon).", "r²SCAN+rVV10 single point with independent-particle optics (18 atoms, 48 k-points, 171 bands, k·p interpolation between the k-points): 89 s on 4 vCPUs (Intel Xeon).", "r²SCAN+rVV10 single point with independent-particle optics (18 atoms, 48 k-points, 1 k-point for the optics, 53 empty bands): 50 s on 4 vCPUs (Intel Xeon).", "Together these used 17 vCPU-minutes."]}}